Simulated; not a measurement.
{"formula": "Y2ScN3", "space_group": "P-3m1", "property": "doping limits", "method": {"name": "r²SCAN supercells of the charged native defects, at one k-point, corrected for their size, and set against HSE06's band edges", "program": "VASP 6.6.1, with our DFT code for the band edges and the permittivity, and pydefect 0.10.1 for the correction", "known_error": "Where two crystals' limits differed by 0.75 eV or more, the one with the lower value had reached the higher measured carrier density in 26 of 26 p-type pairs, mostly against three oxides, and 36 of 47 n-type ones, and in wide gaps the limits can be too hopeful by 0.7 eV or more."}, "notes": ["The limits are from vacancies of Y, Sc and N; interstitial Y, Sc and N; the antisites N on Y, N on Sc, Y on N and Sc on N. Net charges are in brackets, with any spin. With its electrons paired, each is taken at its usual charges, or, if it has none, at growing charges of both signs, up to one that is too great for it, and beyond 4 only as far as its ions' full charges lead. Unpaired electrons are tried where one of those states has a level for them. A listed state needn't be the defect's stable one anywhere in the gap, and at a high charge may include carriers that the host traps beside it. The supercell has 54 atoms, and its images lie 10.1 Å apart. There, at one mean-value k-point, away from Γ, VASP relaxed 121 defect structures with PBEsol, and then, with r²SCAN, each defect's best at each charge that it held. A relaxation stops, often at its first step in the second functional, once it is predicted to gain under 4 meV more in the first or 8 meV in the second, and that gain is counted. One that runs out of steps may have up to 50 meV left. The size correction (after Kumagai and Oba) uses a static permittivity of 67 to 70 by axis.", "A limit is the Fermi level at which the first of these native defects costs nothing, and says nothing of whether a dopant dissolves or is shallow."], "caution": "Some of these results are doubtful; see the notes after them.", "structure": {"cell": {"a": 3.373, "c": 8.256}, "sites": [["Y", "2d", "1/3", "2/3", 0.3266], ["Sc", "1a", 0, 0, 0], ["N", "1b", 0, 0, 0.5], ["N", "2d", "1/3", "2/3", 0.8458]], "relaxed_in": "r²SCAN", "starting_structure": "a calculated one from the Open Quantum Materials Database"}, "values": {"host_band_gap_eV": 0.99, "p_type_limit_above_valence_band_eV": 0.05, "n_type_limit_below_conduction_band_eV": -2.41, "growth_for_these_limits": "the best for each doping"}, "ground_state": {"method": "r²SCAN", "program": "our DFT code", "energy_above_hull_meV_per_atom": 51, "magnetic_order": "none"}, "notes_on_the_results": {"notes": ["Aligned by the mean electrostatic potential, HSE06's valence-band top lies 0.45 eV below r²SCAN's, and its conduction-band bottom 0.07 eV above r²SCAN's, whose gap is 0.46 eV with the supercell's settings. The chemical potentials are bounded by the crystal's competing phases, calculated in our DFT code with r²SCAN at 0 K, and by N₂ at 1000 K and 1 bar, with free energies from CODATA and the NIST-JANAF tables. Any lower form of its own formula is ignored. These energies put the crystal 51 meV per atom above its competing phases of other formulas, so it is taken as level with them, which narrows the chemical potentials' range or fixes them. No growth is in equilibrium with so unstable a crystal. Its own atoms' chemical potentials are on average 0.05 eV higher than those that are used, and one element's may be many times that, which could shift a limit either way.", "p-type limit: 0.05 eV, counted from the valence-band top into the gap. With the Fermi level there, the N vacancy (3+) costs nothing. By HSE06's edges that is too near the edge to tell whether p-type doping is hindered. This is with chemical potentials, counted from the elements at 0 K, of −2.89 eV for Y, −3.33 eV for Sc and −1.03 eV for N, in equilibrium with N₂ gas at 1000 K and 1 bar, solid ScN from the Materials Project and solid YN from the Materials Project.", "In that growth, with the Fermi level at the valence-band top, the formation energies, in the order in which the donors would pin it, are −0.14 eV for the N vacancy (3+), 0.12 eV for the N vacancy (2+, spin 1/2), 4.91 eV for Sc on N (6+), 4.47 eV for Sc on N (5+, spin 1/2), 5.56 eV for Y on N (6+), 3.14 eV for interstitial N (3+), 5.63 eV for Y on N (5+, spin 1/2), 3.43 eV for interstitial Sc (3+), 4.94 eV for Sc on N (4+), 1.39 eV for the N vacancy (+), 2.96 eV for interstitial N (2+, spin 1/2), 6.40 eV for Y on N (4+), 5.43 eV for interstitial Y (3+), 6.47 eV for Sc on N (3+, spin 1/2), 7.81 eV for Y on N (3+, spin 1/2), 6.49 eV for N on Sc (2+), 3.35 eV for interstitial N (+, spin 1), 6.89 eV for N on Y (2+), 8.15 eV for Sc on N (2+), 9.48 eV for Y on N (2+), 7.35 eV for N on Y (+, spin 1/2) and 7.83 eV for N on Sc (+, spin 1/2). Where a defect costs more at a greater charge, by these energies it never takes that charge with the Fermi level in the gap. Around the N vacancy (3+), its 3 nearest Sc (at first 2.33 Å away) move about 0.25 Å outwards, and its 3 nearest Y (at first 2.41 Å away) move about 0.15 Å outwards.", "n-type limit: −2.41 eV, counted from the conduction-band bottom into the gap, and so inside the band. Only with the Fermi level there would the Y vacancy (3−) cost nothing. This is with chemical potentials, counted from the elements at 0 K, of 0.00 eV for Y, −0.44 eV for Sc and −3.92 eV for N, in equilibrium with elemental Y, solid ScN from the Materials Project and solid YN from the Materials Project.", "In that growth, with the Fermi level at the conduction-band bottom, the formation energies, in the order in which the acceptors would pin it, are 7.23 eV for the Y vacancy (3−), 7.80 eV for the Sc vacancy (3−), 13.88 eV for N on Y (4−), 10.53 eV for interstitial N (3−), 14.81 eV for N on Sc (4−), 8.75 eV for the Sc vacancy (2−, spin 1/2), 13.35 eV for N on Y (3−, spin 1/2), 14.21 eV for N on Sc (3−, spin 1/2), 9.83 eV for interstitial N (2−, spin 1/2), 11.87 eV for Sc on N (2−), 12.81 eV for N on Y (2−, spin 1), 13.52 eV for N on Sc (2−, spin 1), 6.91 eV for interstitial N (−), 12.73 eV for N on Y (−, spin 1/2) and 13.32 eV for N on Sc (−, spin 1/2). Where a defect costs more at a greater charge, by these energies it never takes that charge with the Fermi level in the gap. Around the Y vacancy (3−), its 6 nearest N (at first 2.41 Å away) move about 0.15 Å outwards.", "N on Y (4+), N on Y (3+), N on Sc (4+) and N on Sc (3+) are left out, since each doesn't hold that charge here, and takes electrons from the valence band or from distant atoms. The N vacancy (3−), the N vacancy (−), the N vacancy (2−), N on Y (6−), N on Y (5−), N on Sc (6−), N on Sc (5−), Y on N (2−), Y on N (−), Sc on N (4−), Sc on N (−) and Sc on N (3−) are left out, since each doesn't hold that charge here, and gives electrons to the conduction band or to distant atoms. Whether a defect holds a charge was tested only in PBEsol or r²SCAN, so a state that is left out might be held with the Fermi level between r²SCAN's band edge and HSE06's. Both limits lie beyond r²SCAN's own band edges, so such a state could pin the Fermi level sooner. A hole or an electron in a wide orbital that is made of a band's own states is taken to move with that band's edge from r²SCAN to HSE06. The formation energies above include that change, which is 0.15 eV for Y on N (2+), 0.15 eV for Sc on N (2+), 0.07 eV for Sc on N (3+, spin 1/2) and 0.45 eV for the Sc vacancy (2−, spin 1/2). Far inside a band, a charge state that wasn't calculated can form first. So may one that the defect doesn't hold at the band's edge. Such a limit can therefore be too hopeful, by up to about 1 eV.", "The remaining notes are on the crystal's structure and ground state.", "In r²SCAN, a gap as narrow as this crystal's is often half the real one, or less."]}, "run_times": {"this_property": ["Our DFT code, r²SCAN single point (6 atoms, 144 k-points): 4 s on 4 vCPUs (Intel Xeon 6975P-C).", "Our DFT code, HSE06 single point with band energies (6 atoms, 243 k-points, bands at 1 k-point): 21 s on 16 vCPUs (AMD EPYC).", "Our DFT code, r²SCAN single point with band energies (6 atoms, 243 k-points, bands at 4 k-points): 7 s on 4 vCPUs (Intel Xeon Platinum 8488C).", "Our DFT code, r²SCAN DFPT Γ-point phonons, permittivity and Born charges with their ground state (6 atoms, 243 k-points, 1,125-point k-mesh for the density and further k-points of its own for the field's response): 87 s on 4 vCPUs (AMD EPYC 9R45).", "pydefect, finite-size charge corrections, 161 runs: 1 to 4 s each on 4 vCPUs, summing to 5.5 min.", "Its runs, timed or not, include those on the perfect crystal, and any on an element, but not those behind its hull of competing phases."]}}